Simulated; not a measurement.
{"molecule": "WCl5(NMe3)", "what": "The cross section and rate for the ionisation of pentachloro(trimethylamine)tungsten by electrons, with its polarisability, in the gas", "formula": "C3H9Cl5NW", "ligands": {"NMe3": "trimethylamine"}, "about": "Each species is calculated as one molecule in vacuum, in its lowest form found. Molecules are chosen to fill series, and some have never been made.", "series": ["The ions of MCl5(NMe3), in the gas", "The ions of WCl5L (L neutral), in the gas"], "method": {"structure": "The lowest form found of the neutral, a doublet, from starts that the learned potential OrbMol-v2 proposed. It was relaxed in ωB97X-D3(BJ), in PySCF.", "cross_section": "The binary-encounter-Bethe (BEB) model of Kim and Rudd (Phys. Rev. A 50, 3954), a formula with no fitted constant, on the binding and kinetic energies of Hartree–Fock orbitals from PySCF 2.15.1. Those are in def2-TZVP. The level with the largest share (86%) of the orbital that ωB97X-D3(BJ)'s ion lacks is moved to ωB97M-V's vertical ionisation energy, as is any that lies above that, and the others keep Hartree–Fock's energies, which are often too deep. The rates depend strongly on those levels, so they're rougher than the peak. It's the total over all the ions that a collision gives, but leaves out excitation followed by autoionisation. Orbitals of like energies are listed together. Atoms beyond Ne have that basis uncontracted, and SBKJC core potentials, after Huo and Kim (Chem. Phys. Lett. 319, 576). Ionisation from those cores is left out.", "on_G₀W₀'s_levels": "The same sum, on ωB97X-D3(BJ)'s orbitals in that basis, with their binding energies from PySCF's G₀W₀ (density-fitted, by analytic continuation), and with no level moved. Each estimates a band of the photoelectron spectrum, without spin–orbit coupling, though beyond about 20 eV a real band often breaks up into satellites. Levels that DFT puts deeper than 40 eV only keep DFT's energies, and are marked so. A level's make-up is Löwdin's, in the free atoms' orbitals. Each spin has levels of its own, which only roughly stand for the ion's multiplets.", "dipole_and_polarisability": "ωB97M-V without its VV10 term, in PySCF, with all electrons in x2c-TZVPPall and diffuse functions. The polarisability is the electronic part alone, from the dipole in small static fields."}, "checks_against_measurements": ["On 1 measured peak cross section of a transition metal's compound, BEB on Hartree–Fock's levels is off by 0.30 Å² (2.0%), but that is too few to judge. BEB on G₀W₀'s levels is off by 9.7%.", "The rates, and the cross sections away from the peak, aren't checked.", "On 23 measured first photoelectron bands of transition metals' compounds (mostly closed shells), G₀W₀ is off by a mean of 0.25 eV (2.6%) and at most 0.7 eV, which passes the limit of 5% that was set beforehand. Their deeper levels aren't checked.", "On 16 measured polarisabilities (of hydrides, halides, three metallocenes and OsO4), ωB97M-V is off by a mean of 0.31 Å³ (3.6%), which passes the limit of 6% that was set beforehand, as do its trends. It had no case like this one, so this counts as unchecked."], "doubts": ["Some of these results are doubtful; see the notes after them."], "vertical_ionisation_energy_eV": {"ωB97M-V": 8.37, "PBE0-D3(BJ)": 8.01, "r²SCAN-D4": 7.72, "B2GP-PLYP-D3(BJ)": 7.78}, "Hartree–Fock_orbitals_[binding_eV,kinetic_eV,electrons]": [[10.7, 40.7, 1, "moved to the ionisation energy"], [11.5, 25.9, 3], [12.0, 25.5, 5], [12.2, 24.7, 1], [12.3, 29.2, 3], [12.5, 24.7, 1], [12.5, 31.9, 1], [13.5, 28.2, 2], [13.7, 23.9, 2], [14.1, 23.1, 1], [14.2, 25.8, 4], [14.9, 22.3, 1], [15.0, 24.6, 1], [15.0, 32.6, 5], [15.3, 28.8, 3], [15.5, 25.9, 1], [15.7, 32.6, 1], [15.8, 26.1, 1], [16.4, 26.7, 5], [16.7, 27.4, 1], [18.5, 30.9, 4], [19.5, 27.0, 2], [23.6, 38.5, 2], [27.1, 36.7, 4], [29.0, 15.9, 4], [29.5, 15.9, 4], [30.4, 14.5, 2], [35.2, 46.1, 2], [56.7, 50.7, 2], [58.2, 50.4, 2], [59.2, 50.3, 2], [98.7, 37.0, 2], [307.1, 435.9, 6], [426.0, 602.0, 2]], "BEB_cross_section_Å²": {"10 eV": 0.143, "12 eV": 0.407, "15 eV": 2.84, "20 eV": 9.43, "30 eV": 19.0, "50 eV": 27.1, "70 eV": 28.8, "100 eV": 28.1, "200 eV": 22.2, "500 eV": 13.0, "1000 eV": 7.83}, "its_peak": {"eV": 74, "Å²": 28.8}, "BEB_rate_coefficient_for_Maxwellian_electrons_m³_per_s": {"kT = 2 eV": {"value": 4.7e-16, "with_the_methods'_highest_and_lowest_ionisation_energies": [4.7e-16, 5.6e-16]}, "kT = 3 eV": {"value": 4.4e-15, "with_the_methods'_highest_and_lowest_ionisation_energies": [4.4e-15, 4.7e-15]}, "kT = 5 eV": {"value": 3.3e-14, "with_the_methods'_highest_and_lowest_ionisation_energies": [3.3e-14, 3.4e-14]}, "kT = 10 eV": {"value": 1.9e-13, "with_the_methods'_highest_and_lowest_ionisation_energies": [1.9e-13, 1.9e-13]}}, "on_G₀W₀'s_levels": {"G₀W₀_levels_[binding_eV,kinetic_eV,electrons,make-up]": [[8.2, 43.8, 1, "50% W 5d, 47% Cl 3p"], [10.5, 26.3, 3, "99% Cl 3p"], [10.9, 26.3, 4, "95% Cl 3p"], [11.1, 25.1, 2, "98% Cl 3p"], [11.2, 27.9, 3, "87% Cl 3p"], [11.2, 32.1, 2, "68% Cl 3p, 20% N 2p"], [12.2, 27.8, 2, "68% Cl 3p"], [12.5, 24.7, 2, "88% Cl 3p"], [12.8, 23.2, 1, "80% Cl 3p"], [12.8, 26.6, 2, "90% Cl 3p"], [13.1, 27.9, 2, "43% Cl 3p, 22% C 2p"], [13.5, 31.5, 1, "31% C 2p, 24% Cl 3p"], [13.6, 25.0, 2, "60% Cl 3p, 23% W 5d"], [13.7, 28.8, 4, "54% Cl 3p"], [13.9, 33.4, 3, "45% C 2p, 27% H 1s"], [14.1, 26.5, 1, "67% Cl 3p"], [14.1, 28.6, 2, "36% C 2p, 26% Cl 3p"], [14.9, 26.3, 2, "60% Cl 3p"], [15.1, 27.1, 4, "48% C 2p, 26% H 1s"], [17.0, 31.8, 4, "48% C 2p, 22% H 1s"], [17.7, 27.0, 2, "43% C 2p, 25% N 2p"], [21.0, 39.4, 2, "35% H 1s, 24% C 2s"], [23.8, 37.6, 4, "46% C 2s, 29% H 1s"], [24.2, 16.0, 4, "91% Cl 3s"], [24.6, 16.0, 4, "91% Cl 3s"], [25.3, 14.7, 2, "79% Cl 3s"], [29.9, 46.9, 2, "44% N 2s, 24% C 2s"], [51.8, 50.3, 5, "98% W 5p", "DFT's"], [52.5, 50.2, 1, "98% W 5p", "DFT's"], [87.9, 37.4, 2, "98% W 5s", "DFT's"], [281.0, 435.5, 6, "99% C 1s", "DFT's"], [394.7, 601.5, 2, "100% N 1s", "DFT's"]], "BEB_cross_section_Å²": {"10 eV": 0.154, "12 eV": 1.19, "15 eV": 5.23, "20 eV": 13.4, "30 eV": 24.3, "50 eV": 32.8, "70 eV": 34.2, "100 eV": 32.9, "200 eV": 25.5, "500 eV": 14.7, "1000 eV": 8.84}, "its_peak": {"eV": 70, "Å²": 34.2}, "BEB_rate_coefficient_for_Maxwellian_electrons_m³_per_s": {"kT = 2 eV": 8.2e-16, "kT = 3 eV": 7e-15, "kT = 5 eV": 4.7e-14, "kT = 10 eV": 2.4e-13}, "agreement": "Its first level, at 8.23 eV, is within 1% of ωB97M-V's vertical ionisation energy without its spin–orbit shift. Its peak is 19% above that on Hartree–Fock's levels, and its rate at kT = 3 eV is 59% above theirs."}, "in_ωB97M-V": {"dipole_moment_D": 5.85, "mean_polarisability_Å³": 24.7}, "atoms_in_ωB97X-D3(BJ)_Å": "W 0.000 0.000 0.000; Cl 2.000 1.051 -0.009; Cl -0.694 1.222 -1.845; Cl 0.648 -1.273 1.836; Cl -0.991 1.457 1.441; Cl 0.655 -1.730 -1.326; C -2.336 -1.977 1.004; N -2.165 -1.008 -0.105; C -2.386 -1.734 -1.385; C -3.261 -0.007 -0.009; H -3.342 -2.427 0.950; H -2.213 -1.462 1.964; H -1.576 -2.763 0.928; H -3.432 -2.077 -1.428; H -2.184 -1.062 -2.228; H -1.723 -2.601 -1.444; H -3.267 0.449 0.985; H -4.225 -0.512 -0.178; H -3.115 0.773 -0.766", "notes_on_the_results": {"doubts": ["ωB97M-V lies 0.36 eV outside the other functionals' range for the vertical ionisation energy, so the main value is unsure. In smaller compounds of transition metals where it did so, CCSD(T) usually lay towards the others."]}, "run_times": ["ωB97X-D3(BJ) relaxations of a neutral species, with its vibrations, and its single points in four functionals and with spin–orbit coupling, and its ions at that structure, its Hartree–Fock orbitals and its dipole in small fields, in PySCF (19 atoms): 3,101 s on 16 vCPUs (AMD EPYC).", "ωB97X-D3(BJ) single points of a neutral and its cation, with the neutral's Hartree–Fock orbitals and G0W0 levels, in PySCF (19 atoms): 605 s on 16 vCPUs (AMD EPYC)."]}